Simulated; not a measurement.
{"formula": "ZnCrO(PO4)", "space_group": "C2/c", "property": "dielectric response", "method": {"name": "r²SCAN+U (U = 1 eV on Cr) finite displacements for the vibrations and the Born charges, by forces and Berry phases, and HSE06 perturbation theory for the electronic permittivity, at 0 K, in its magnetic order and averaged over that order's domains", "program": "dft", "known_error": "In our tests of this method on magnetic insulators in which HSE06 gave a value, most of them with a U, the electronic permittivity was typically 5% from the measured one (12 crystals, whose mean errors reached 10%), and the static one typically 7% (15, many measured at room temperature, whose mean errors reached 21%)."}, "notes": ["Perturbation theory here doesn't take r²SCAN with spin, so the electronic permittivity is HSE06's, on the same structure.", "The indices and the reflectance, at normal incidence, hold well below the gap and above the vibrations, and the polarisability is by Clausius and Mossotti's relation. A single permittivity is a mean over directions, and the single index and the reflectance follow from the mean electronic permittivity. The principal indices are listed lowest first, and the birefringence is their spread.", "Tensors have x along a and y in the plane of a and b, and a Born tensor is that of the atom at its site's listed position, with a row for each direction of the field. An element's sites are numbered in the structure's order.", "The listed frequencies are harmonic, at Γ and transverse, with each degenerate set given once. Stability away from Γ wasn't calculated.", "The remaining notes are on the crystal's structure and ground state.", "In our tests on oxides, the gap in r²SCAN with a U missed measured ones by 0.5 eV on average, and was about as often too wide as too narrow.", "r²SCAN+U can choose the wrong magnetic order, or give one to a crystal that really has none."], "caution": "Some of these results are doubtful; see the notes after them.", "values": {"static_permittivity": null, "electronic_permittivity": 3.39, "ionic_permittivity": null, "refractive_index": 1.84, "principal_refractive_indices": [1.759, 1.86, 1.904], "birefringence": 0.145, "reflectance_below_the_gap": 0.088, "electronic_polarisability_Å3_per_formula_unit": 9.53, "static_permittivity_tensor": null, "electronic_permittivity_tensor": [[3.21, 0, -0.22], [0, 3.46, 0], [-0.22, 0, 3.51]], "born_charges_e": [{"site": "Zn", "mean": 2.17, "tensor": [[1.81, 0, -0.14], [0, 2.6, 0], [-0.14, 0, 2.11]]}, {"site": "Cr", "mean": 3.59, "tensor": [[3.54, 0.03, -0.43], [0.03, 3.14, 0.47], [-0.33, 0.51, 4.09]]}, {"site": "P", "mean": 3.91, "tensor": [[3.61, 0, -0.14], [0, 4.38, 0], [-0.41, 0, 3.73]]}, {"site": "O1", "mean": -2.1, "tensor": [[-1.59, 0, 1.08], [0, -1.64, 0], [1.09, 0, -3.06]]}, {"site": "O2", "mean": -1.9, "tensor": [[-1.42, 0.41, 0.6], [0.45, -2.24, -0.77], [0.62, -0.69, -2.02]]}, {"site": "O3", "mean": -1.89, "tensor": [[-2.26, -0.43, -0.79], [-0.41, -2.0, -0.29], [-0.73, -0.31, -1.41]]}], "infrared_active_frequencies_cm-1": [24, 82, 153, 194, 256, 272, 281, 311, 320, 334, 349, 385, 386, 443, 522, 534, 587, 645, 655, 666, 945, 985, 1041, 1041], "permittivity_that_each_adds": null, "other_optical_frequencies_cm-1": [13, 55, 120, 128, 164, 213, 227, 300, 336, 346, 371, 481, 550, 582, 647, 672, 721, 971, 993, 1041, 1087], "highest_polar_longitudinal_frequency_cm-1": 1153}, "structure": {"cell": {"a": 7.211, "b": 7.954, "c": 7.12, "beta": 118.22}, "sites": [["Zn", "4e", 0, 0.3135, 0.25], ["Cr", "4a", 0, 0, 0], ["P", "4e", 0, 0.6479, 0.25], ["O", "4e", 0, 0.0842, 0.25], ["O", "8f", 0.0272, 0.2445, 0.5864], ["O", "8f", 0.1836, 0.4806, 0.8592]], "relaxed_in": "r²SCAN+U (U = 1 eV on Cr)", "starting_structure": "a calculated one from the Materials Project"}, "ground_state": {"method": "r²SCAN+U", "program": "dft", "energy_above_hull_meV_per_atom": 54, "magnetic_order": "antiferromagnetic"}, "notes_on_the_results": {"notes": ["The static permittivity is too unsure to count as a result. It rests on a polar vibration so soft, at 24 cm⁻¹, that a small error in the forces would change it by more than a fifth. As calculated, the static permittivity would be 6.52 along b, and from 11.4 to 113 in the plane of a and c, with a mean of 43.5. The polar vibrations' mean frequency, weighted by what each adds and taken over inverse squares, is only roughly 26 cm⁻¹.", "The lowest optical vibration's kinetic energy is 73% Zn and 23% O, and the highest one's 62% O and 38% P.", "The lowest vibration at Γ, at 13 cm⁻¹, is too near zero to tell whether the crystal would distort.", "The structure's symmetry forbids piezoelectricity.", "For comparison, the crystal was relaxed again and calculated wholly in PBEsol, with a U of 2.8 eV on Cr. Its volume there is 0.1% smaller. Its gap on the k-mesh is then 2.15 eV. That gives a mean electronic permittivity of 3.98 and no firm static one, with the lowest vibration at 13 cm⁻¹. That relaxation, and any run in PBEsol with phonons or Berry phases, count in this record's times, but not in its values.", "The remaining notes are on the crystal's structure and ground state.", "The crystal's relaxation began in space group Cc with 16 atoms in the primitive cell, and ended within 0.03 Å of the higher symmetry of space group C2/c."]}, "run_times": {"this_property": ["r²SCAN+U finite-difference Γ-point phonons with their ground state (32 atoms, 48 k-points, spin-polarised): 13 min on 16 vCPUs (AMD EPYC).", "r²SCAN+U single point with Berry-phase polarisation, 49 runs (32 atoms, 4×4×4 k-mesh, spin-polarised): 34 s to 1.8 min each on 16 vCPUs, summing to 53 min.", "HSE06 single point (32 atoms, 16 k-points, spin-polarised): 82 s on 16 vCPUs (Intel Xeon).", "HSE06 DFPT permittivity and Born charges with their ground state (32 atoms, 16 k-points, further k-points of its own for the field's response, spin-polarised): 8.5 min on 32 vCPUs (Intel Xeon).", "PBEsol+U single point (32 atoms, 36 k-points, spin-polarised): 57 s on 4 vCPUs (Intel Xeon).", "PBEsol+U relaxation, 2 runs (32 atoms, spin-polarised): 18 s (120 k-points, 2 steps) and 41 s (36 k-points, 8 steps) on 16 vCPUs.", "PBEsol+U single point with band energies, 2 runs (32 atoms, 120 k-points, spin-polarised): 66 s (bands at 27 k-points) and 67 s (bands at 75 k-points) on 16 vCPUs (Intel Xeon).", "PBEsol+U DFPT Γ-point phonons, permittivity and Born charges with their ground state (32 atoms, 48 k-points, further k-points of its own for the field's response, spin-polarised): 4.8 min on 16 vCPUs (Intel Xeon).", "Together these used 25 vCPU-hours."]}}